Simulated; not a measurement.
{"formula": "SrNbO2N", "space_group": "Ima2", "property": "effective masses", "method": {"name": "r²SCAN without spin–orbit coupling or phonons, as the bare bands' conductivity masses, averaged over each edge's carriers at 300 K", "program": "The DFT code and BoltzTraP2 26.3.1", "known_error": "In our tests against HSE06 with spin–orbit coupling, r²SCAN's mean masses were 8% off for the electrons of 12 semiconductors and 13% off for the holes of nine, which were mostly too light."}, "notes": ["A carrier's mass is the harmonic mean over directions.", "The distance to the next band is the least at one k-point, among the states within 0.1 eV of the edge.", "Coordinates of k are in the reciprocal axes of the conventional cell.", "The remaining notes are on the crystal's structure and ground state.", "The gap in r²SCAN is typically 20 to 30% too narrow, by our tests."], "values": {"electron_mass_mₑ": 0.61, "electron_masses_by_direction_mₑ": {"along a": 0.43, "along c": 0.64, "along b": 0.99}, "electron_density_of_states_mass_mₑ": 0.61, "effective_density_of_conduction_states_at_300_K_per_cm3": 1.2e+19, "conduction_bottom_at": "Γ", "distance_to_the_next_conduction_band_eV": 0.41, "hole_mass_mₑ": 1.4, "hole_masses_by_direction_mₑ": {"along c": 0.53, "along b": 4.8, "along a": 19}, "hole_density_of_states_mass_mₑ": 4.7, "effective_density_of_valence_states_at_300_K_per_cm3": 2.6e+20, "valence_top_at": "near k = (0.05, 0.14, 0)", "distance_to_the_next_valence_band_eV": 0.34}, "structure": {"cell": {"a": 7.995, "b": 5.768, "c": 5.832}, "sites": [["Sr", "4a", 0, 0, 0], ["Nb", "4b", 0.25, 0.0134, 0.5003], ["O", "4a", 0, 0, 0.4517], ["O", "4b", 0.25, 0.7204, 0.6688], ["N", "4b", 0.25, 0.2218, 0.7397]], "relaxed_in": "r²SCAN", "starting_structure": "a calculated one from the Open Quantum Materials Database"}, "ground_state": {"method": "r²SCAN", "program": "dft", "energy_above_hull_meV_per_atom": 0, "magnetic_order": "none"}, "run_times": {"this_property": ["r²SCAN single point with band energies, 3 runs (10 atoms, 4×4×4 k-mesh): from 7 s (bands at 1 k-point) to 17 s (bands at 59 k-points) on 4 vCPUs (AMD EPYC), summing to 35 s.", "r²SCAN single point with band energies, 4 runs (10 atoms, 4×4×4 k-mesh): from 10 s to 16 s (both of those: bands at 320 k-points) on 16 vCPUs (AMD EPYC), summing to 52 s.", "BoltzTraP2, band interpolation and Boltzmann transport (10 atoms, 5 bands, 628 irreducible k-points): 32 s on 4 vCPUs (Intel Xeon).", "Together these used 18 vCPU-minutes."]}}